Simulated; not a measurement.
{"formula": "RhCuZnIn", "space_group": "F-43m", "property": "Bader charges", "method": {"name": "r²SCAN, with Bader's analysis of the density", "program": "our DFT code", "known_error": "In our tests on over 100 crystals, our DFT code's and VASP's mean charges of an element differed by 0.01 e in the median, and by about 0.3 e at most, in perchlorates, where our DFT code's match a calculation with all the electrons."}, "notes": ["A Bader charge is not an oxidation state: in a salt it's usually smaller, and in an alloy it also counts how the atoms share the space.", "Our own script averages the atoms' charges, and gives any maximum of the density on a bond between two like atoms of a non-metal or metalloid to those atoms.", "Electrons between the atoms, as in an electride, count as an atom's unless the density has a maximum there."], "structure": {"cell": {"a": 6.184}, "sites": [["Rh", "4a", 0, 0, 0], ["Cu", "4b", 0.5, 0.5, 0.5], ["Zn", "4c", 0.25, 0.25, 0.25], ["In", "4d", 0.75, 0.75, 0.75]], "relaxed_in": "r²SCAN", "starting_structure": "a calculated one from the Alexandria database"}, "values": {"mean_charges_e": {"Rh": -0.81, "Cu": -0.04, "Zn": 0.33, "In": 0.52}, "mean_basin_volumes_Å3": {"Rh": 18.3, "Cu": 13.0, "Zn": 12.4, "In": 15.5}}, "ground_state": {"method": "r²SCAN", "program": "our DFT code", "energy_above_hull_meV_per_atom": 110, "magnetic_order": "none"}, "run_times": {"this_property": ["Our DFT code, r²SCAN single point with Bader charges (4 atoms, 15×15×15 k-mesh): 12 s on 4 vCPUs (AMD EPYC)."]}}